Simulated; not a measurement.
{"material": "amorphous W₆₈Ta₂₁Si₁₁", "nominal_atomic_percent": {"Si": 11.0, "Ta": 21.0, "W": 68.0}, "how_its_cells_were_made": "The learned potential PET-MAD-S 1.6 cooled 6 melts of about 100 atoms (starting temperature 3600 to 3900 K) at 39 to 130 K/ps, with its pressure corrected to DFT's, to 45% of their starting temperature, and then to 300 K in a few ps. VASP, in r²SCAN at one k-point, without spin, then relaxed each glass's atoms and volume at 0 K. So fast a quench leaves more disorder than a real glass has, and the composition may really crystallise or unmix.", "cells": 6, "density": {"method": "The volume that VASP's r²SCAN gave after the learned potential's quench.", "known_error": "Against 31 measured amorphous metals it was 3% high on average, and its root-mean-square error in a change was 9%.", "g_per_cm3": 16.8}, "resistivity": {"method": "Calculated by the Kubo–Greenwood formula, in r²SCAN without spin, by our plane-wave PAW DFT code, at 500 eV on a shifted 3×3×3 mesh. The formula's delta function is broadened to a half-width of 0.1 eV at 1/e of its height. The cells' conductivities are averaged over the axes and then over the cells. The structure is VASP's relaxed one, with no thermal motion, so the temperature enters only by the Fermi function. Spin–orbit coupling, localisation beyond the cell, and a real sample's impurities, voids and surfaces are left out.", "known_error": "It narrowly missed our bar on 93 measured amorphous metals with under 40% of Mn, Fe and Co. It was about 10% low on average, and the root-mean-square error of the logarithm was 26% (32% among films), against 53% for one constant. By a split made afterwards, the 71 that are based on transition metals give 21% against 28%, with 83% of clearly different pairs in the right order, where our bar is 85%. All ten that measure over 300 µΩ cm came out at 0.4 to 0.7 of that. Only one of the 93 held nitrogen, and none was a boride or phosphide of an early transition metal.", "numerical_tests": "In tests on other cells, a 4×4×4 mesh moved seven resistivities by −2 to +7%. In PBEsol, 200 atoms moved three glasses' by about 1%, and raised a better conductor's by 19%. Our own sum on VASP's matrix elements agreed within 3% in three cells, in r²SCAN and PBEsol.", "cautions": ["Some of these results are doubtful; see the notes after them."], "at_300_k_microohm_cm": 159.0, "its_standard_error_over_the_cells": 3.0, "by_cell_microohm_cm": {"1": 157.0, "2": 167.0, "3": 165.0, "4": 152.0, "5": 164.0, "6": 151.0}, "at_other_broadenings_microohm_cm": {"0.05 eV": 166.0, "0.2 eV": 155.0, "0.4 eV": 149.0}, "notes_on_the_results": {"cautions": ["In cells 5 and 6, the program found no broadening at which the conductivity is level at 300 K.", "Among the checked alloys that were calculated at 100 to 200 µΩ cm, one constant did as well as this method (22%), so a small difference from another such alloy may not be real."]}}, "thermal_conductivity": {"method": "The electrons' part is from the same Kubo–Greenwood sums, in r²SCAN without spin, by our plane-wave PAW DFT code. The vibrations' part is by the harmonic theory of Allen and Feldman, in r²SCAN without spin, by our plane-wave PAW DFT code. That relaxed the atoms of cells 1 and 2 again, and found the force constants by perturbation theory, at 500 eV and Γ with the levels smeared by 0.2 eV. They were interpolated to 4×4×4 wavevectors, and the theory's delta function was given a standard deviation of 0.44 to 0.48 meV. The structure is frozen at every temperature. Anharmonicity and the long free paths of sound waves are left out.", "known_error": "It failed our check on 17 totals from laboratories, with a root-mean-square error of the logarithm of 44%, against 42% for a guess from one resistivity for all. Without one paper's three Fe–Sn films, whose values are indirect, those are 27 and 39%. By a split made afterwards, the seven non-magnetic ones, all bulk glasses of Zr or Pd, give 9 and 15%, but are too few to judge by. The electrons' part has the resistivity's error. In five non-magnetic glasses the vibrations' part was 0.4 to 0.8 of what the measured total leaves after the Wiedemann–Franz law. Only room temperature was compared.", "total_at_300_k_w_per_m_k": 5.13, "electrons_part_at_300_k_w_per_m_k": 4.58, "their_lorenz_number_v2_per_k2": 2.43e-08, "vibrations_part_at_300_k_w_per_m_k": 0.55, "total_by_temperature_w_per_m_k": {"100 K": 2.0, "150 K": 2.82, "200 K": 3.6, "250 K": 4.37, "300 K": 5.13, "400 K": 6.65, "500 K": 8.21, "600 K": 9.81}}, "thermopower": {"method": "The same Kubo–Greenwood sums, in r²SCAN without spin, by our plane-wave PAW DFT code.", "known_error": "It isn't converged in the mesh or the broadening, and halving or doubling that flipped its sign in about a third of 270 alloys. In three papers' nine glasses, eight of them based on Ca or Ga, its sign was right, and its root-mean-square error was 4 µV/K, against 6 for guessing zero. It didn't follow their changes with composition.", "at_300_k_microvolt_per_k": -0.1, "its_standard_error_over_the_cells": 2.0, "at_other_broadenings_microvolt_per_k": {"0.05 eV": 1.3, "0.2 eV": 0.4}}, "density_of_states": {"method": "Our sums over the same levels, in r²SCAN without spin, by our plane-wave PAW DFT code, each broadened by exp(−x²/s²) with s = 0.15 eV, and counting both spins.", "known_error": "It wasn't checked against measurements. A measured Sommerfeld coefficient is larger than the bare one, by the electrons' coupling to vibrations and spins.", "at_the_fermi_level_per_ev_and_atom": 0.62, "bare_sommerfeld_coefficient_mj_per_k2_and_mole_of_atoms": 1.5, "by_depth_below_the_fermi_level_per_ev_and_atom": {"0.5 eV": 0.75, "1 eV": 0.87, "1.5 eV": 0.97, "2 eV": 1.09, "2.5 eV": 1.16, "3 eV": 1.12, "3.5 eV": 0.9, "4 eV": 0.69, "4.5 eV": 0.65, "5 eV": 0.69, "5.5 eV": 0.52, "6 eV": 0.36, "6.5 eV": 0.26, "7 eV": 0.18, "7.5 eV": 0.13, "8 eV": 0.06}}, "thermodynamics": {"method": "Our harmonic sums over the modes of cells 1 and 2, in r²SCAN without spin, by our plane-wave PAW DFT code, at constant volume and with no part for electrons or spins.", "known_error": "They weren't checked against measurements. They leave out anharmonicity, expansion, the glass transition and the configurational entropy.", "heat_capacity_j_per_g_k": {"100 K": 0.102, "150 K": 0.123, "200 K": 0.133, "250 K": 0.138, "300 K": 0.142, "400 K": 0.145, "500 K": 0.147, "600 K": 0.148}, "vibrational_entropy_at_300_k_j_per_k_and_mole_of_atoms": 36.2, "zero_point_energy_mev_per_atom": 29.2}, "notes_on_the_results": {"remarks": ["1 of the 6 melts showed Bragg peaks at first, and ended amorphous only when cooled again, faster."]}, "run_times": ["r²SCAN ground state and Kubo–Greenwood sums in our DFT code, 6 runs (97 to 103 atoms): 274 to 382 s each on 16 vCPUs (AMD EPYC).", "r²SCAN relaxation, perturbation theory and Allen–Feldman sums in our DFT code, 2 runs (97 to 103 atoms): 717 to 927 s each on 16 vCPUs (AMD EPYC)."]}